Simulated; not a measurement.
{"formula": "ZnMnGa4Se8", "space_group": "P-4", "property": "infrared spectrum", "method": {"name": "r²SCAN+rVV10, from the harmonic vibrations at Γ and the Born charges, with those charges from Berry phases, and with the electronic permittivity in HSE06", "program": "dft", "known_error": "In our tests of r²SCAN on 200 measured infrared and Raman lines of 41 crystals, half of the frequencies were within 1.6% and nine in ten within 7%, soft ones worst, but no intensity was compared with a measurement; none of those tests was on a magnet."}, "notes": ["In our tests HSE06's electronic permittivity was 5% below the measured one in MnO, and 7 to 25% below PBEsol+U's in four oxides.", "By symmetry, the optical modes are 7A, seen in Raman spectra alone; and 10B + 11E, seen in both Raman and infrared spectra.", "Only a few kinds of bond are examined in naming a mode's motion, so it may also stretch others.", "The magnetic order has less symmetry than the atoms, and the modes are averaged over its domains, so any splitting that it causes is left out.", "The lines are at their harmonic, transverse frequencies. Stability away from Γ wasn't calculated. Intensities are areas, averaged over directions and for a mole of the formula as it's written. A relative one has the largest as 100, and is null where symmetry forbids the line. Brackets give the direction of the field that is absorbed. Only the main shares of the kinetic energy are given.", "The remaining notes are on the crystal's structure and ground state.", "Without a U, the gap in r²SCAN+rVV10 of a compound with moments on an open d shell can be several times too narrow.", "r²SCAN+rVV10 can choose the wrong magnetic order, or give one to a crystal that really has none."], "structure": {"cell": {"a": 5.584, "c": 10.842}, "sites": [["Zn", "1a", 0, 0, 0], ["Mn", "1d", 0.5, 0.5, 0.5], ["Ga", "1b", 0, 0, 0.5], ["Ga", "1c", 0.5, 0.5, 0], ["Ga", "2g", 0, 0.5, 0.2478], ["Se", "4h", 0.2309, 0.2527, 0.6359], ["Se", "4h", 0.2423, 0.7345, 0.8678]], "relaxed_in": "r²SCAN+rVV10", "starting_structure": "a calculated one from the Materials Project"}, "values": {"infrared_active_lines": 21, "strongest_line_cm-1": 238, "its_intensity_km_per_mol": 612, "total_intensity_km_per_mol": 2645, "highest_polar_longitudinal_frequency_cm-1": 277, "lines": [{"frequency_cm-1": 62, "symmetry": "E (⊥ c)", "relative_intensity": 0, "raman_active": true, "kinetic_energy": "Se 52%, Ga 22%, Mn 15%"}, {"frequency_cm-1": 69, "symmetry": "E (⊥ c)", "relative_intensity": 0, "raman_active": true, "kinetic_energy": "Se 53%, Ga 37%"}, {"frequency_cm-1": 76, "symmetry": "B (∥ c)", "relative_intensity": 0, "raman_active": true, "kinetic_energy": "Se 47%, Zn 21%, Mn 19%"}, {"frequency_cm-1": 78, "symmetry": "E (⊥ c)", "relative_intensity": 3, "raman_active": true, "kinetic_energy": "Se 62%, Ga 18%"}, {"frequency_cm-1": 88, "symmetry": "E (⊥ c)", "relative_intensity": 0, "raman_active": true, "kinetic_energy": "Se 72%, Ga 21%"}, {"frequency_cm-1": 91, "symmetry": "B (∥ c)", "relative_intensity": 0, "raman_active": true, "kinetic_energy": "Se 58%, Ga 27%"}, {"frequency_cm-1": 94, "symmetry": "B (∥ c)", "relative_intensity": 0, "raman_active": true, "kinetic_energy": "Se 46%, Ga 28%, Mn 17%"}, {"frequency_cm-1": 104, "symmetry": "A", "relative_intensity": null, "raman_active": true, "kinetic_energy": "Se 63%, Ga 37%"}, {"frequency_cm-1": 104, "symmetry": "E (⊥ c)", "relative_intensity": 1, "raman_active": true, "kinetic_energy": "Se 52%, Ga 40%"}, {"frequency_cm-1": 123, "symmetry": "B (∥ c)", "relative_intensity": 13, "raman_active": true, "kinetic_energy": "Se 63%, Ga 36%"}, {"frequency_cm-1": 138, "symmetry": "A", "relative_intensity": null, "raman_active": true, "kinetic_energy": "Se 90%"}, {"frequency_cm-1": 142, "symmetry": "A", "relative_intensity": null, "raman_active": true, "kinetic_energy": "Se 98%"}, {"frequency_cm-1": 181, "symmetry": "B (∥ c)", "relative_intensity": 0, "raman_active": true, "kinetic_energy": "Se 92%"}, {"frequency_cm-1": 184, "symmetry": "A", "relative_intensity": null, "raman_active": true, "kinetic_energy": "Se 100%"}, {"frequency_cm-1": 193, "symmetry": "E (⊥ c)", "relative_intensity": 36, "raman_active": true, "kinetic_energy": "Zn 52%, Se 45%", "motion": "stretches Zn–Se"}, {"frequency_cm-1": 203, "symmetry": "A", "relative_intensity": null, "raman_active": true, "kinetic_energy": "Se 100%"}, {"frequency_cm-1": 205, "symmetry": "A", "relative_intensity": null, "raman_active": true, "kinetic_energy": "Se 100%", "motion": "stretches Ga–Se"}, {"frequency_cm-1": 215, "symmetry": "B (∥ c)", "relative_intensity": 21, "raman_active": true, "kinetic_energy": "Se 56%, Zn 40%", "motion": "stretches Zn–Se"}, {"frequency_cm-1": 220, "symmetry": "E (⊥ c)", "relative_intensity": 24, "raman_active": true, "kinetic_energy": "Mn 58%, Se 35%"}, {"frequency_cm-1": 226, "symmetry": "B (∥ c)", "relative_intensity": 68, "raman_active": true, "kinetic_energy": "Se 53%, Ga 46%", "motion": "stretches Ga–Se"}, {"frequency_cm-1": 236, "symmetry": "E (⊥ c)", "relative_intensity": 56, "raman_active": true, "kinetic_energy": "Se 52%, Ga 46%", "motion": "stretches Ga–Se"}, {"frequency_cm-1": 237, "symmetry": "B (∥ c)", "relative_intensity": 13, "raman_active": true, "kinetic_energy": "Mn 49%, Se 41%"}, {"frequency_cm-1": 238, "symmetry": "E (⊥ c)", "relative_intensity": 100, "raman_active": true, "kinetic_energy": "Ga 50%, Se 49%", "motion": "stretches Ga–Se"}, {"frequency_cm-1": 246, "symmetry": "A", "relative_intensity": null, "raman_active": true, "kinetic_energy": "Ga 50%, Se 50%", "motion": "stretches Ga–Se"}, {"frequency_cm-1": 249, "symmetry": "E (⊥ c)", "relative_intensity": 64, "raman_active": true, "kinetic_energy": "Ga 61%, Se 38%", "motion": "stretches Ga–Se"}, {"frequency_cm-1": 255, "symmetry": "B (∥ c)", "relative_intensity": 30, "raman_active": true, "kinetic_energy": "Ga 57%, Se 43%", "motion": "stretches Ga–Se"}, {"frequency_cm-1": 263, "symmetry": "E (⊥ c)", "relative_intensity": 1, "raman_active": true, "kinetic_energy": "Ga 67%, Se 29%", "motion": "stretches Ga–Se"}, {"frequency_cm-1": 272, "symmetry": "B (∥ c)", "relative_intensity": 0, "raman_active": true, "kinetic_energy": "Ga 50%, Se 39%", "motion": "stretches Ga–Se"}]}, "ground_state": {"method": "r²SCAN+rVV10", "program": "dft", "energy_above_hull_meV_per_atom": 1, "magnetic_order": "antiferromagnetic"}, "notes_on_the_results": {"notes": ["The Born charges, as means over directions and each element's atoms, are 2.09 for Zn, 1.84 for Mn, 2.63 for Ga and −1.81 for Se. A line's dipole needn't follow from the mean Born charges, since their principal values run from −2.36 to −0.96 for Se."]}, "run_times": {"this_property": ["r²SCAN+rVV10 finite-difference Γ-point phonons with their ground state (28 atoms, 24 k-points, spin-polarised): 36 min on 16 vCPUs (AMD EPYC).", "r²SCAN+rVV10 single point with Berry-phase polarisation, 43 runs (28 atoms, 54 k-points, spin-polarised): 55 s to 1.9 min each on 16 vCPUs (AMD EPYC), summing to 59 min.", "HSE06 single point (28 atoms, 12 k-points, spin-polarised): 2.8 min on 16 vCPUs (AMD EPYC).", "HSE06 DFPT permittivity and Born charges with their ground state (28 atoms, 12 k-points, further k-points of its own for the field's response, spin-polarised): 2.2 h on 32 vCPUs (AMD EPYC).", "Together these used 97 vCPU-hours."]}}